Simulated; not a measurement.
{"property": "adsorption energy", "adsorbate": "SiH3(NiPr2)", "adsorbate_name": "(diisopropylamino)silane", "adsorbate_formula": "C6H17NSi", "surface": "Ir(111), with a quarter layer of O in fcc hollows (2×2)", "series": ["Adsorption of the monoaminosilanes on Ir(111), with a quarter layer of O in fcc hollows (2×2), changing the amino group", "Adsorption of SiH3(NiPr2) on metals with adsorbed O, changing the metal, with its usual cover of O"], "definition": "The energy of the slab with one adsorbate, less those of the relaxed clean slab and the free adsorbate, so that a negative one means binding. It has no zero-point, thermal or spin–orbit term.", "method": "Plane-wave PAW DFT, with a dipole correction and Gaussian smearing of 0.2 eV, extrapolated to none. r²SCAN+rVV10 relaxed the slabs at a cutoff of 570 eV with a shifted 2×2 mesh, and their energies are single points with a shifted 3×3 mesh. rev-vdW-DF2 and vdW-DF2 each relaxed the lowest structure and its references again, with no search of its own (so a looser form may be lower in it) and with the slab scaled to its own lattice, at 510 eV (570 for vdW-DF2). The free adsorbate is in a box, at Γ with 0.01 eV of smearing, relaxed from a conformer that the learned potential OrbMol chose. The DFT code's cutoffs are the middle of a smooth edge, and its single points have its search for lower electronic states. The slab's runs have no spin.", "slab": "The slab was cut from the bulk crystal, with 4 atomic layers. The lowest 2 are held at the bulk's places. Its cell has 64 Ir and 4 O, and one adsorbate on one side, which is 0.98 per nm².", "search": "The learned potential PET-MAD with D3 and another learned potential proposed poses from 240 starts and 48 further moves. DFT took a few steps in 15 trials, and went on to relax 9. The search was for the whole molecule, and didn't look for its reactions, whose products may lie much lower. Starts were put in contact, so a barrier may lie between the gas and a structure here.", "known_errors": "This sort of face wasn't checked against measurements. On others r²SCAN+rVV10 mostly bound small adsorbates too strongly, with mean errors of 23% for atoms, radicals and CO on bare metals, 31% for other molecules there and 41% on bare conducting compounds. Against the RPA on its own structures, on Cu, Ru, Mo and TiN, r²SCAN+rVV10 bound molecules more strongly by 0.42 eV on average (44%, in 38 cases), and atoms and radicals by 0.45 eV (12%, in 17). rev-vdW-DF2 did so by 21% and 13%. In 70 random cases, two searches that were at least as thorough as this one differed by over 0.05 eV in five (by up to 1.2 eV, or about 50%), and in a sixth only one of them found a minimum with the molecule whole. So a lower structure is missed in a few per cent or more. In 25 cases, 1.3 to 2 times the area moved the energy by 0.02 eV on average (1%), and 0.19 at most. On ten metallic faces two more held layers moved CO's and O's energies by 0.06 eV on average (2%), and by 0.13 at most. ", "adsorption_energy_eV": {"r²SCAN+rVV10": -0.96, "rev-vdW-DF2": -0.76, "vdW-DF2": -0.68}, "agreement": "The 3 functionals agree on the sign. They span 0.28 eV, or 29% of r²SCAN+rVV10's value.", "lower_product_from_another_start": {"about": "So in r²SCAN+rVV10 the whole adsorbate is at best metastable. The barrier to this wasn't calculated and may be high, and other products may lie lower.", "binding": "It is split into C6H14NSi (bonded to the surface's Ir and O), 2 × H (bonded to the surface's Ir) and OH (with O from the slab, with no bond to the surface). Within the adsorbate 3 Si–H bonds opened. Within the slab 3 Ir–O bonds opened.", "energy_from_the_same_zero_eV": {"r²SCAN+rVV10": -5.06, "rev-vdW-DF2": -4.53, "vdW-DF2": -3.0}}, "log10_of_the_desorption_rate_per_s": {"about": "Only an estimate, which takes the binding energy for the barrier. Its prefactor of 1e16 per second is assumed, and could be off by two or three powers of ten. Each 0.1 eV of error in the energy is about another, and r²SCAN+rVV10 mostly binds too strongly, so the true rate is probably higher, and may lie outside the range. A reaction may come first.", "150 °C": {"r²SCAN+rVV10": 5, "range_over_the_functionals": [5, 8]}, "300 °C": {"r²SCAN+rVV10": 8, "range_over_the_functionals": [8, 10]}}, "in_r²SCAN+rVV10": {"geometry": {"about": "A bond here is a distance within 0.4 Å of the sum of two covalent radii, or 0.3 Å with H, and a partial one within about 0.7 Å.", "binding": "Its H is near enough to the surface's Ir for a long or partial bond.", "bonds_to_the_surface": {"adsorbate H (which had bonds to 1 C) to surface Ir": {"ang": [2.17], "bond_index_ICOBI": [0.05]}}, "height_of_its_lowest_C_over_the_outermost_O_ang": 1.84, "its_most_changed_bonds_free_and_adsorbed_ang": {"C–H": [[1.092, 1.12], [1.094, 1.098], [1.092, 1.096], [1.092, 1.095]], "Si–H": [[1.495, 1.483], [1.485, 1.491], [1.484, 1.484]], "Si–N": [[1.715, 1.725]]}, "largest_move_in_the_slab_but_for_H_ang": {"Ir": 0.03}, "shortest_distance_to_its_periodic_images_ang": 4.85}, "parts_of_the_energy_eV": {"straining_the_slab": 0.01, "straining_the_adsorbate": 0.06, "between_its_periodic_images_without_the_slab": -0.01, "joining_the_two_in_those_shapes": -1.02}, "rVV10's_term_within_the_whole_eV": -0.67, "bader_charges_e": {"net_on_the_adsorbate's_atoms": 0.15, "at_its_closest_bonds_before_and_after": {"adsorbate H (which had bonds to 1 C)": [-0.02, -0.05], "surface Ir": [-0.06, -0.04]}}, "dipole_of_the_free_adsorbate_debye": 1.41, "work_function_clean_and_covered_eV": [5.76, 5.27], "d_band_centre_of_the_clean_site_from_the_fermi_level_eV": {"Ir": -2.27}, "structure": {"about": "In Å, from the slab's nearest atom, with z along the outward normal.", "cell_ang": [[10.844, 0.0, 0.0], [-5.422, 9.391, 0.0], [0.0, 0.0, 29.0]], "adsorbate": ["Si 1.39 -1.33 6.23", "H 0.59 -0.45 7.13", "H 2.75 -1.52 6.79", "H 0.73 -2.67 6.22", "C -0.40 -0.21 3.08", "C 0.39 0.34 4.28", "C 0.86 1.77 4.01", "N 1.47 -0.55 4.70", "C 2.52 -0.87 3.72", "C 3.82 -0.12 3.98", "C 2.76 -2.38 3.66", "H 0.21 -0.10 2.15", "H -0.63 -1.27 3.19", "H -1.32 0.36 2.94", "H -0.32 0.37 5.11", "H 1.59 1.79 3.20", "H 1.32 2.19 4.90", "H 0.02 2.40 3.72", "H 2.15 -0.56 2.73", "H 4.26 -0.42 4.93", "H 3.65 0.96 4.00", "H 4.54 -0.33 3.18", "H 1.85 -2.92 3.39", "H 3.54 -2.61 2.92", "H 3.12 -2.76 4.62"], "nearest_atoms_of_the_slab": ["Ir 0.00 0.00 0.00", "O 2.72 1.57 1.23", "O -2.71 1.57 1.25", "O 5.43 -3.13 1.25", "O 0.00 -3.12 1.25", "Ir 2.72 -0.07 0.04", "Ir 4.01 -2.31 0.04", "Ir 1.29 2.39 0.04", "Ir -2.72 -0.07 0.04", "Ir 1.42 -2.32 0.04", "Ir 5.42 0.00 -0.02", "Ir -1.42 -2.32 0.04", "Ir -1.30 2.39 0.05", "Ir 2.71 -4.69 -0.03"]}}, "as_the_other_functionals_relaxed_it": {"rev-vdW-DF2": {"lattice_longer_by_percent": 0.6, "distance_from_its_H_to_Ir_ang": 2.35}, "vdW-DF2": {"lattice_longer_by_percent": 4.0, "binding": "No atom of it is within bonding distance of the surface, and it has no ordinary hydrogen bond.", "distance_from_its_H_to_Ir_ang": 2.8}}, "orbital_levels_from_the_vacuum_eV": {"about": "An empty level within 1.2 eV of the vacuum is left out.", "r²SCAN+rVV10": {"free_adsorbate": {"highest_filled": -5.15}}}, "runs_below": "They are those on the slab with its adsorbate, and any that ran out of memory. The references' had like inputs, and are left out with their warnings. The first steps were stopped after six on purpose, which the DFT code can call a failure.", "run_times": ["relaxations with a learned potential, and not DFT (93 atoms): 51 s on one shared H100.", "search for poses with the learned potential PET-MAD-S 1.6.0 and D3 (93 atoms): 1,445 s on 16 vCPUs (AMD EPYC).", "r²SCAN+rVV10 first steps from several poses in the DFT code, 5 runs (93 atoms): 212 to 3,879 s each on 8 vCPUs (AMD EPYC, Intel Xeon).", "r²SCAN+rVV10 relaxation, 9 runs (93 atoms): 308 to 1,923 s each on 8 vCPUs (AMD EPYC, Intel Xeon).", "r²SCAN+rVV10 single point, 4 runs (93 atoms): 695 to 982 s each on 8 vCPUs (AMD EPYC, Intel Xeon).", "rev-vdW-DF2 relaxation, 2 runs (93 atoms): 480 to 1,375 s each on 8 vCPUs (AMD EPYC, Intel Xeon).", "rev-vdW-DF2 single point, 2 runs (93 atoms): 130 to 236 s each on 8 vCPUs (AMD EPYC, Intel Xeon).", "vdW-DF2 relaxation, 2 runs (93 atoms): 774 to 841 s each on 8 vCPUs (AMD EPYC).", "vdW-DF2 single point, 2 runs (93 atoms): 80 to 142 s each on 16 vCPUs (AMD EPYC, Intel Xeon)."]}